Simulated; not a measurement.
{"step": "CH3C(CH2)O* + O* → CH3C(CH)O* + OH*", "face": "W(110)", "about": "Part of a network of reactions for the thermal atomic layer deposition of W on itself. The slab was cut from the crystal at rev-vdW-DF2's lattice (a = 3.172 Å), and is 6.7 Å thick, with its lowest 50% of atoms held. In rev-vdW-DF2's tests of this slab with Cl, CO and an adatom, a finer k-mesh than the energies' moved an energy of adsorption by up to 0.04 eV (2.1%), a wider cell (where the site was the same) by 0.010 eV (0.5%), and more held layers by 0.02 eV (0.8%), where the percentages are of those energies' mean size.", "method": "Plane-wave PAW DFT in our DFT code. rev-vdW-DF2 made the structures and vibrations, from starts that learned potentials proposed, and r²SCAN+rVV10, optB88-vdW and RPBE are single points on those structures. optB88-vdW is close kin to rev-vdW-DF2, so their agreement shows little, and RPBE has no dispersion, so it binds large fragments too weakly. A star marks what is adsorbed. Each fragment is alone in its cell on a clean face, where a film that grows is crowded and rough. Energies are electronic, with no zero-point energy unless they say so. The slab is W64, with its lowest 32 atoms held, in a cell of 1.14 nm² by 25 Å, with a dipole correction. Its k-mesh is 3×3 for structures and 3×3 for energies, which are extrapolated from a Gaussian smearing of 0.2 eV. Each energy had a search for lower electronic states. rev-vdW-DF2's also tested for a magnet, and the other methods have spin only where it found one. Wavenumbers are with the slab held still, so by the reduced mass the stretch of a bond to one of its atoms is too low, by up to about half where that atom is much the lighter. Reactants and products are each at their lowest found, and apart, from runs that aren't among those timed here. Atoms count as bonded within 1.22 times the sum of their covalent radii plus 0.1 Å, and hollows of different stacking aren't told apart.", "search": "The learned potential PET-MAD began 18 scans and 40 guesses with the bonds half made, and refined the lowest, which it also tried at 24 other places. Another learned potential climbed from 32 copies of the lowest tops. DFT tried 4 of the lowest paths, and a lower one may exist. Moves between sites and conformers are taken to be faster than the step. One calculator jumped between all these structures, which is the likely cause of any warning on its trajectory's energy.", "known_errors": ["Against 15 barriers of small molecules on Ru, Rh, Ir and NiAl, derived from measurements (three are those of functionals that match molecular beams, one of them RPBE), the mean absolute error was 0.41 eV (46% of the mean size) in rev-vdW-DF2, 0.50 (55%) in r²SCAN+rVV10, 0.35 (39%) in optB88-vdW and 0.16 (18%) in RPBE. On average rev-vdW-DF2 put the 7 from the gas 0.56 eV (77%) too low, the 5 splittings on the surface 0.29 eV (31%) too low and the 3 recombinations 0.28 eV (22%) too high. In rev-vdW-DF2, 29 differences between them of over 0.2 eV (0.87 on average) were 58% off, and 86% had the right sign. So rev-vdW-DF2 missed our pass mark (0.2 eV and 25%, with differences under 50% off and 85% right in sign). RPBE met it. Trends between faces are barely tested. No measured case had a halogen, a precursor or a large ligand, or was on Mo or a silicide.", "A random 162 steps were searched again on PET-MAD alone, about three times as hard and from another seed. In rev-vdW-DF2 its top was over 0.1 eV lower (about 14% of a typical barrier) in 24, and that much higher in 11. Only 10 of the lower ones were converged saddles that lead to the products, and those were at most 0.5 eV lower.", "As a test of the program alone, VASP made r²SCAN+rVV10 single points on the same structures for 1099 steps of smaller fragments without spin. Its barriers differed from our DFT code's by a mean 0.004 eV (0.6% of their mean size), and by at most 0.03."], "outcome": "The top is a saddle that was converged on DFT's forces, with a negative curvature along its mode. DFT relaxations from its two sides gave the structures before and after it. Those could stop at 0.05 eV/Å, so either may be a shelf and no true minimum.", "top_above_the_reactants_eV": {"rev-vdW-DF2": 1.32, "r²SCAN+rVV10": 1.4, "optB88-vdW": 1.35, "RPBE": 1.38, "range": "0.08 eV, 6% of their mean size (0.08 eV without RPBE)"}, "reaction_energy_eV": {"rev-vdW-DF2": 0.71, "r²SCAN+rVV10": 0.67, "optB88-vdW": 0.78, "RPBE": 0.74, "range": "0.11 eV, 15% of their mean size (0.11 eV without RPBE)", "signs": "agree"}, "rates": {"about": "By transition-state theory, at kT/h over the highest in free energy of the top and the two sides, with no tunnelling, diffusion or count of equivalent paths. Where two fragments meet, a constant is per site, and is to be multiplied by both coverages. The adsorbate's atoms vibrate harmonically on a rigid slab, with imaginary modes and those under 50 cm⁻¹ raised to that, which understates the entropy of what is loosely bound.", "°C": [200, 300, 400], "forward": {"rev-vdW-DF2_zero_point_change_to_the_top_eV": -0.11, "rev-vdW-DF2_prefactor_over_the_top_at_300_°C_per_s": "6.6e+12", "log10_rate_constant_per_s": {"rev-vdW-DF2": [-0.1, 2.2, 3.8], "r²SCAN+rVV10": [-0.9, 1.5, 3.2], "optB88-vdW": [-0.5, 1.9, 3.5], "RPBE": [-0.8, 1.6, 3.3], "range": [0.8, 0.7, 0.6], "range_without_RPBE": [0.8, 0.7, 0.6]}}, "backward": {"rev-vdW-DF2_zero_point_change_to_the_top_eV": -0.09, "rev-vdW-DF2_prefactor_over_the_top_at_300_°C_per_s": "4.0e+12", "log10_rate_constant_per_s": {"rev-vdW-DF2": [7.1, 8.0, 8.7], "r²SCAN+rVV10": [5.9, 7.0, 7.8], "optB88-vdW": [7.4, 8.3, 8.9], "RPBE": [6.7, 7.7, 8.5], "range": [1.5, 1.3, 1.1], "range_without_RPBE": [1.5, 1.3, 1.1]}}}, "in_rev-vdW-DF2": {"apart": {"CH3C(CH2)O*": "C to 2 W; H to 1 W; C to 1 W; O to 2 W", "O*": "O to 3 W", "CH3C(CH)O*": "C to 3 W; C to 2 W; O to 2 W", "OH*": "O to 3 W"}, "along_the_path": {"before": {"eV_against_the_top_on_the_structures_mesh": -0.96, "parting_C1–H3_Å": 1.11, "forming_H3–O10_Å": 2.1, "bonded": "C to 2 W; C to 1 W; O to 2 W; O to 3 W"}, "top": {"eV_against_the_top_on_the_structures_mesh": 0.0, "parting_C1–H3_Å": 1.53, "forming_H3–O10_Å": 1.19, "bonded": "C to 2 W; H to 1 W; C to 1 W; O to 2 W; O to 3 W"}, "after": {"eV_against_the_top_on_the_structures_mesh": -0.43, "parting_C1–H3_Å": 2.55, "forming_H3–O10_Å": 0.98, "bonded": "C to 2 W; C to 1 W; O to 2 W (×2)"}}, "at_the_top": {"bonds_to_the_slab_Å": {"C1–W(s)": [2.21, 2.35], "H3–W(s)": [2.12], "C4–W(s)": [2.31], "O9–W(s)": [2.1, 2.15], "O10–W(s)": [2.07, 2.08, 2.5]}, "own_bonds_Å": {"C1–C4": 1.44, "C4–C5": 1.5, "C4–O9": 1.43, "H3–O10": 1.19}, "bader_charge_e": -1.98, "bader_charges_e": {"C1": -0.59, "C4": 0.25, "C5": 0.04, "O9": -1.09, "O10": -1.12}, "work_function_eV": {"clean": 5.02, "with_it": 4.56}, "d_band_centre_of_the_bonded_atoms_when_clean_eV": 0.0, "largest_move_of_a_slab_atom_Å": 0.14, "wavenumbers_cm-1": "1258i 124 134 187 203 247 280 300 387 445 499 522 534 643 749 826 951 999 1007 1065 1163 1282 1352 1378 1417 1428 2920 2992 3006 3033", "structure_Å": "C1 0.00 0.00 1.87; H2 0.82 0.26 2.54; H3 -0.53 -1.44 1.90; C4 -1.19 0.77 2.12; C5 -1.39 1.62 3.33; H6 -0.46 2.15 3.58; H7 -1.67 0.98 4.19; H8 -2.19 2.35 3.17; O9 -2.41 0.24 1.62; O10 -1.25 -2.27 1.45; W(s) -0.39 1.45 0.05; W(s) 0.56 -1.19 0.09; W(s) -3.25 1.37 0.05; W(s) -2.40 -1.25 0.07; W(s) -1.35 -3.82 0.07"}}, "run_times": ["a search for a fragment's poses with the learned potential PET-MAD (73 atoms): 377 s on 16 vCPUs (Intel Xeon).", "a search for a step's saddles with the learned potential PET-MAD (74 atoms): 1,145 s on 16 vCPUs (Intel Xeon).", "rev-vdW-DF2 search for a saddle and its ends in our DFT code, with the learned potential PET-MAD choosing the steps, 2 runs (74 atoms): 2,165 to 3,847 s each on 16 vCPUs (Intel Xeon).", "rev-vdW-DF2 relaxation of a slab in our DFT code (64 atoms): 78 s on 16 vCPUs (Intel Xeon).", "rev-vdW-DF2 single point on a slab in our DFT code, with a search for lower electronic states, 3 runs (64 to 74 atoms): 122 to 1,043 s each on 16 vCPUs (AMD EPYC, Intel Xeon).", "r²SCAN+rVV10 single point on a slab in our DFT code, with a search for lower electronic states, 2 runs (64 to 74 atoms): 151 to 486 s each on 16 vCPUs (AMD EPYC, Intel Xeon).", "optB88-vdW single point on a slab in our DFT code, with a search for lower electronic states, 2 runs (64 to 74 atoms): 45 to 98 s each on 16 vCPUs (AMD EPYC).", "RPBE single point on a slab in our DFT code, with a search for lower electronic states, 2 runs (64 to 74 atoms): 29 to 87 s each on 16 vCPUs (AMD EPYC).", "searches for saddles and their ends with a learned potential, and not DFT (74 atoms): 10 s on one shared H100.", "rev-vdW-DF2 force constants of an adsorbate by finite differences in our DFT code, 2 runs (74 atoms): 1,030 to 1,275 s each on 16 vCPUs (AMD EPYC, Intel Xeon)."]}